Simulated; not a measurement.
{"formula": "Sr3Al3NbSi2O14", "space_group": "P321", "property": "orbital make-up of the electronic states", "method": {"name": "r²SCAN, with Löwdin's projections of the states", "program": "our DFT code", "known_error": "In our tests on 61 crystals, our DFT code and VASP agreed within 0.05 eV on a centre and 1 point on a share nine times in ten, but another choice of orbitals often changes a share by 10 to 60% of itself, and typically moves a centre by 0.1 eV, or by 0.3 for an early metal's d and 0.7 for a metal's p."}, "notes": ["Our DFT code projects the states on free atoms' orbitals, made orthogonal by Löwdin's method, and our own script averages over energy, so counts and shares are approximate.", "A shell's centre is the mean energy of the middle 80% of its filled states, over all its element's atoms, and its marks are the means around their 10% and 90% points. Its count includes its share of the bonds, so a formally empty shell has one too.", "What a shell has below the lowest energy that is counted, as in the 2s bands of N, O and F, is left out, so its count can be short.", "Energies are from the valence-band top, and states are counted down to −12 eV. A shell may have gaps between its marks, so its centre is a mean and needn't be a level. Weight in a distant band can pull a mark far out, and the centre too.", "The shares of the highest filled and the lowest empty state are means over any states that are degenerate with them. Those within 0.3 eV can differ, since a flatter band nearby can outweigh that state.", "The rest of the states lies in shells that aren't named, such as most elements' outer s, or in no orbital, as between the atoms. Most metals' empty p shells aren't projected on, so their neighbours' counts and shares take in part of that weight.", "The empty d shell of Sr is projected on for the shares, and not for the counts.", "The d shell of Sr is wide enough to take in part of the neighbours' states, so its weight in the filled states can be too high.", "The remaining notes are on the crystal's structure and ground state.", "In a wide-gap oxide of Ti, V, Nb, Ta, Mo or W, the gap in r²SCAN is typically 0 to 15% below the measured edge of absorption, by our tests."], "structure": {"cell": {"a": 8.229, "c": 5.009}, "sites": [["Sr", "3e", 0.426, 0, 0], ["Al", "3f", 0.7421, 0, 0.5], ["Nb", "1a", 0, 0, 0], ["Si", "2d", "1/3", "2/3", 0.4708], ["O", "2d", "1/3", "2/3", 0.7896], ["O", "6g", 0.1026, 0.2231, 0.7632], ["O", "6g", 0.1649, 0.6938, 0.3412]], "relaxed_in": "r²SCAN", "starting_structure": "a calculated one from the Materials Cloud three-dimensional crystals database, as copied in the data set Massive Atomic Diversity"}, "values": {"filled_shells": {"Al 3p": {"electrons_per_atom": 0.7, "centre_eV": -3.37, "lower_mark_eV": -5.1, "upper_mark_eV": -1.5}, "Nb 4d": {"electrons_per_atom": 2.5, "centre_eV": -3.37, "lower_mark_eV": -4.5, "upper_mark_eV": -1.7}, "Si 3p": {"electrons_per_atom": 0.9, "centre_eV": -3.87, "lower_mark_eV": -5.2, "upper_mark_eV": -1.8}, "O 2p": {"electrons_per_atom": 5.2, "centre_eV": -2.09, "lower_mark_eV": -4.7, "upper_mark_eV": -0.4}}, "shares_within_0.3_eV_of_the_valence_band_top_percent": {"O 2p": 96, "Sr 4d": 1, "Al 3p": 1, "the rest": 2}, "shares_within_0.3_eV_of_the_conduction_band_bottom_percent": {"Nb 4d": 71, "O 2p": 19, "Al 3p": 3, "Sr 4d": 2, "the rest": 6}, "shares_of_the_highest_filled_state_percent": {"O 2p": 98, "Sr 4d": 1, "the rest": 1}, "shares_of_the_lowest_empty_state_percent": {"Nb 4d": 70, "O 2p": 13, "Al 3p": 6, "Sr 4d": 2, "the rest": 9}}, "ground_state": {"method": "r²SCAN", "program": "our DFT code", "energy_above_hull_meV_per_atom": 0, "magnetic_order": "none"}, "run_times": {"this_property": ["Our DFT code, r²SCAN single point with density of states, 2 runs (23 atoms, 80 k-points, 704-point k-mesh for the density of states): 28 to 46 s each on 16 vCPUs.", "Of these, the runs added for the analysis of the shells used 7.5 vCPU-minutes.", "Of these, the runs added for the analysis of the band edges used 12 vCPU-minutes."]}}